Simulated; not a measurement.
{"formula": "Ca3Ni4In7", "space_group": "C2/m", "property": "electric field gradients and quadrupole couplings", "method": {"name": "r²SCAN", "program": "our DFT code", "known_error": "In our tests on 74 crystals, 83 quadrupole couplings of various elements lay typically 10% from the measured ones, and within 25% four times in five, though small ones can be far off."}, "notes": ["The gradients are for atoms at rest. Vzz is the tensor's principal value of largest size. A coupling is the size of eQVzz/h, for the isotope's tabulated quadrupole moment Q (Stone, IAEA, INDC(NDS)-0833, 2021). A site's number counts its element's sites in the structure's order.", "Spin–orbit coupling is left out, which can move the gradients at and beside In. In our tests it moved some heavy elements' by next to nothing, and Bi's in Bi₂Se₃ by over half."], "caution": "Some of these results are doubtful; see the notes after them.", "structure": {"cell": {"a": 16.207, "b": 4.38, "c": 9.756, "beta": 122.93}, "sites": [["Ca", "2a", 0, 0, 0], ["Ca", "4i", 0.3108, 0, 0.3019], ["Ni", "4i", 0.1164, 0, 0.8299], ["Ni", "4i", 0.3328, 0, 0.7158], ["In", "2c", 0, 0, 0.5], ["In", "4i", 0.163, 0, 0.4214], ["In", "4i", 0.3142, 0, 0.9669], ["In", "4i", 0.4967, 0, 0.7253]], "relaxed_in": "r²SCAN", "starting_structure": "a calculated one from the Alexandria database"}, "values": {"sites": {"Ca1": {"Vzz_1e21_V_per_m2": 1.05, "asymmetry": 0.44, "isotope": "43Ca", "quadrupole_coupling_size_MHz": 1.03, "highest_NQR_line_MHz": 0.217}, "Ca2": {"Vzz_1e21_V_per_m2": 2.23, "asymmetry": 0.35, "isotope": "43Ca", "quadrupole_coupling_size_MHz": 2.2, "highest_NQR_line_MHz": 0.466}, "Ni1": {"Vzz_1e21_V_per_m2": -2.23, "asymmetry": 0.64, "isotope": "61Ni", "quadrupole_coupling_size_MHz": 8.75, "highest_NQR_line_MHz": 4.66}, "Ni2": {"Vzz_1e21_V_per_m2": 0.67, "asymmetry": 0.7, "isotope": "61Ni", "quadrupole_coupling_size_MHz": 2.63, "highest_NQR_line_MHz": 1.42}, "In1": {"Vzz_1e21_V_per_m2": -12.9, "asymmetry": 0.16, "Vzz_axis": "at 14° to its shortest bond (to Ni)", "isotope": "115In", "quadrupole_coupling_size_MHz": 241, "highest_NQR_line_MHz": 40.1}, "In2": {"Vzz_1e21_V_per_m2": 11.9, "asymmetry": 0.02, "Vzz_axis": "at 79° to its shortest bond (to Ni)", "isotope": "115In", "quadrupole_coupling_size_MHz": 222, "highest_NQR_line_MHz": 37.0}, "In3": {"Vzz_1e21_V_per_m2": -6.45, "asymmetry": 0.23, "Vzz_axis": "at 26° to its shortest bond (to Ni)", "isotope": "115In", "quadrupole_coupling_size_MHz": 120, "highest_NQR_line_MHz": 20.0}, "In4": {"Vzz_1e21_V_per_m2": 10.2, "asymmetry": 0.99, "isotope": "115In", "quadrupole_coupling_size_MHz": 191, "highest_NQR_line_MHz": 29.2}}}, "ground_state": {"method": "r²SCAN", "program": "our DFT code", "energy_above_hull_meV_per_atom": 80, "magnetic_order": "none"}, "notes_on_the_results": {"notes": ["By Löwdin's projections, In1's p orbital along the axis of Vzz holds 0.89 electrons, and the two across it 0.69 each on average; In2's p orbital along the axis of Vzz holds 0.64 electrons, and the two across it 0.81 each on average; In4's p orbital along the axis of Vzz holds 0.73 electrons, and the two across it 0.80 each on average. These counts move charge from anions to cations, so they compare only between sites with like neighbours, and to about 0.03 electron. In our tests an imbalance of under 0.2 electron followed the gradient poorly.", "The gradient at Ni1 and Ni2 is less sure than the known error says. In our repeats of gradients over 0.3 × 10²¹ V/m² that passed our other checks, our DFT code's and VASP's sizes differed by over a quarter at 17 of 48 sites of Ni and 12 of 44 of Ir, against 4% of all others.", "At Ca1, Ca2, Ni1 and Ni2, a coarser mesh of k-points may change the gradient by up to a quarter, or by 0.04 × 10²¹ V/m² where it is small.", "Where the asymmetry is near 1, Vzz's sign and axis say little."]}, "run_times": {"this_property": ["Our DFT code, r²SCAN single point with electric field gradients, 2 runs (14 atoms): 25 s (288 k-points) and 64 s (675 k-points) on 16 vCPUs (Intel Xeon).", "Our DFT code, r²SCAN single point (14 atoms, 288 k-points): 33 s on 16 vCPUs (Intel Xeon).", "Together these used 33 vCPU-minutes."]}}